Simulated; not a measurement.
{"formula": "Zr2SnN", "space_group": "P6_3/mmc", "property": "electric field gradients and quadrupole couplings", "method": {"name": "r²SCAN", "program": "dft", "known_error": "In our tests on 74 crystals, 83 quadrupole couplings of various elements lay typically 10% from the measured ones, and within 25% four times in five, though small ones can be far off."}, "notes": ["The gradients are for atoms at rest. Vzz is the tensor's principal value of largest size. A coupling is the size of eQVzz/h, for the isotope's tabulated quadrupole moment Q (Stone, IAEA, INDC(NDS)-0833, 2021).", "Spin–orbit coupling is left out, which can move the gradients at and beside Sn. In our tests it moved some heavy elements' by next to nothing, and Bi's in Bi₂Se₃ by over half."], "caution": "Some of these results are doubtful; see the notes after them.", "values": {"sites": {"Zr": {"Vzz_1e21_V_per_m2": 2.2, "asymmetry": 0.0, "isotope": "91Zr", "quadrupole_coupling_size_MHz": 9.36, "highest_NQR_line_MHz": 2.81}, "Sn": {"Vzz_1e21_V_per_m2": -27.3, "asymmetry": 0.0}, "N": {"Vzz_1e21_V_per_m2": -0.04}}}, "structure": {"cell": {"a": 3.305, "c": 14.63}, "sites": [["Zr", "4f", "1/3", "2/3", 0.5857], ["Sn", "2c", "1/3", "2/3", 0.25], ["N", "2a", 0, 0, 0]], "relaxed_in": "r²SCAN", "starting_structure": "a calculated one, made by putting other elements into a structure from the Materials Project or the Crystallography Open Database and relaxing it with the learned potential PET-OMat"}, "ground_state": {"method": "r²SCAN", "program": "dft", "energy_above_hull_meV_per_atom": 54, "magnetic_order": "none"}, "notes_on_the_results": {"notes": ["At N, a coarser mesh of k-points changes the gradient by 37%.", "By Löwdin's projections, N's p orbital along the axis of Vzz holds 1.39 electrons, and the two across it 1.38 each on average. These counts move charge from anions to cations, so they compare only between sites with like neighbours, and to about 0.03 electron. In our tests an imbalance of under 0.2 electron followed the gradient poorly.", "At Zr and Sn, a coarser mesh of k-points may change the gradient by up to a quarter, or by 0.04 × 10²¹ V/m² where it is small.", "At N the asymmetry comes out as 0.00, with Vzz along c, and 14N's coupling and highest NQR line as 0.018 and 0.014 MHz. Only Vzz is given as a value, and it shows only that the gradient is near zero, since in a metal so small a one may be mostly the k-mesh's noise."]}, "run_times": {"this_property": ["r²SCAN single point with electric field gradients (8 atoms, 3,750 k-points): 9 s on 16 vCPUs (AMD EPYC).", "r²SCAN single point with electric field gradients (8 atoms, 1,805 k-points): 15 s on 4 vCPUs (AMD EPYC).", "r²SCAN single point (8 atoms, 900 k-points): 14 s on 4 vCPUs (AMD EPYC).", "Together these used 4.3 vCPU-minutes."]}}